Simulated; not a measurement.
{"formula": "BaMgZn2Al", "space_group": "I4mm", "property": "Bader charges", "method": {"name": "r²SCAN, with Bader's analysis of the density", "program": "our DFT code", "known_error": "In our tests on over 100 crystals, our DFT code's and VASP's mean charges of an element differed by 0.01 e in the median, and by about 0.3 e at most, in perchlorates, where our DFT code's match a calculation with all the electrons."}, "notes": ["A Bader charge is not an oxidation state: in a salt it's usually smaller, and in an alloy it also counts how the atoms share the space.", "Our own script averages the atoms' charges, and gives any maximum of the density on a bond between two like atoms of a non-metal or metalloid to those atoms.", "Electrons between the atoms, as in an electride, count as an atom's unless the density has a maximum there."], "values": {"mean_charges_e": {"Ba": 1.17, "Mg": 1.15, "Zn": -1.1, "Al": -0.12}, "mean_basin_volumes_Å3": {"Ba": 28.7, "Mg": 11.4, "Zn": 29.0, "Al": 25.1}}, "structure": {"cell": {"a": 4.721, "c": 11.054}, "sites": [["Ba", "2a", 0, 0, 0], ["Mg", "2a", 0, 0, 0.3704], ["Zn", "4b", 0, 0.5, 0.2377], ["Al", "2a", 0, 0, 0.6362]], "relaxed_in": "r²SCAN", "starting_structure": "a calculated one from the Open Quantum Materials Database"}, "ground_state": {"method": "r²SCAN", "program": "our DFT code", "energy_above_hull_meV_per_atom": 96, "magnetic_order": "none"}, "run_times": {"this_property": ["Our DFT code, r²SCAN single point with Bader charges (5 atoms, 864 k-points): 34 s on 4 vCPUs (Intel Xeon)."]}}